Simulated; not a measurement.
{"series": "The resistivity of foreign atoms between the sites of Ni2Al3", "what_changes": "the foreign element", "about": "These values are gathered from the members' own records, and the series may have further members that aren't given here. A pair of members is compared in the methods that have both. The methods disagree on it if two put it in opposite orders, each by more than any stated margin, and it's otherwise too close to tell if one is within that margin. Signs are counted likewise. A percentage is null where the mean size is within the margin. Agreement between methods doesn't show that they're right.", "quantities": [{"quantity": "the added resistivity in the dilute limit, in µΩ·cm per at.%, as a mean over directions", "methods_and_checks": ["The cold residual resistivity of a lone relaxed defect, by plane-wave PAW DFT, with no spin–orbit coupling. This method passed its lab check on elemental metals. The main method differed from the measured residual resistivities of 67 solutes and vacancies, in 12 elemental metals, by 30% on average, where our limit for passing is 35%. The 6 vacancies were off by a factor of 1.6 on average (5 too high), and the 12 solutes in cobalt by a factor of 1.6 on average (11 too low). The worst was a magnetic solute, too low by a factor of 4.9 in r²SCAN, but within a quarter in three other functionals. The main method differed from 6 less certain values, among them Ru's only two, by a factor of 2.3 on average. We found no measurement for Rh, Ir or a compound."], "members": [{"member": "H", "r²SCAN": 3.36, "PBEsol": 3.06, "RPBE": 3.25, "LAK": 3.01}, {"member": "C", "r²SCAN": 29.2, "PBEsol": 28.0, "RPBE": 28.7, "LAK": 28.6}, {"member": "N", "note": "Another form lies within 0.04 eV, and may be the real one.", "r²SCAN": 28.4, "PBEsol": 26.7, "RPBE": 27.0, "LAK": 30.2}, {"member": "O as an extra atom that has pushed Ni off its site", "note": "A host atom has moved 3.00 Å from its site, so the method is less reliable for it.", "r²SCAN": 30.4, "PBEsol": 29.3, "RPBE": 29.5, "LAK": 30.2}, {"member": "F as an extra atom that has pushed Ni off its site", "note": "A host atom has moved 3.00 Å from its site, so the method is less reliable for it.", "r²SCAN": 29.2, "PBEsol": 28.2, "RPBE": 28.3, "LAK": 28.6}, {"member": "Mg", "r²SCAN": 2.09, "PBEsol": 1.92, "RPBE": 1.98, "LAK": 2.18}, {"member": "Si as an extra atom that has pushed Al off its site", "note": "A host atom has moved 2.39 Å from its site, so the method is less reliable for it. In r²SCAN the pair of the guest and the pushed atom is hardly bound, if at all, as its energy is -0.01 eV against two separate defects, Si on the Al site 1a and an extra Al atom. In LAK the program warns that the defect's disturbance fills the supercell.", "r²SCAN": 7.27, "PBEsol": 6.66, "RPBE": 6.86, "LAK": 8.05}, {"member": "Cl begun between the sites, with a host atom displaced", "note": "A host atom has moved 3.04 Å from its site, so the name says only how the defect began, and the method is less reliable for it.", "r²SCAN": 38.5, "PBEsol": 37.4, "RPBE": 37.1, "LAK": 38.7}, {"member": "Ti", "r²SCAN": 23.6, "PBEsol": 22.8, "RPBE": 22.8, "LAK": 23.2}, {"member": "Co", "note": "It has a moment only in r²SCAN, and r²SCAN tends to overstate metals' moments.", "r²SCAN": 6.22, "PBEsol": 14.2, "RPBE": 14.6}, {"member": "Cu", "r²SCAN": 3.32, "PBEsol": 3.05, "RPBE": 2.98, "LAK": 2.95}, {"member": "Ru", "r²SCAN": 12.8, "PBEsol": 12.9, "RPBE": 13.4, "LAK": 12.2}, {"member": "W", "r²SCAN": 48.0, "PBEsol": 43.1, "RPBE": 44.7, "LAK": 50.3}], "agreement": {"margin": 0.1, "PBEsol against r²SCAN": {"on_each_member's_sign": {"agree": 13, "disagree": 0}, "on_each_pair's_order": {"agree": 74, "disagree": 2, "too_close_to_tell": 2}, "mean_difference": -0.39, "mean_absolute_difference_as_percent_of_the_mean_size": 8.1, "mean_absolute_difference_in_changes_between_members_as_percent_of_their_mean_size": 13.8}, "RPBE against r²SCAN": {"on_each_member's_sign": {"agree": 13, "disagree": 0}, "on_each_pair's_order": {"agree": 74, "disagree": 2, "too_close_to_tell": 2}, "mean_difference": -0.0915, "mean_absolute_difference_as_percent_of_the_mean_size": 7.3, "mean_absolute_difference_in_changes_between_members_as_percent_of_their_mean_size": 13.0}, "LAK against r²SCAN": {"on_each_member's_sign": {"agree": 12, "disagree": 0}, "on_each_pair's_order": {"agree": 61, "disagree": 2, "too_close_to_tell": 3}, "mean_difference": 0.171, "mean_absolute_difference_as_percent_of_the_mean_size": 3.2, "mean_absolute_difference_in_changes_between_members_as_percent_of_their_mean_size": 5.8}}}]}